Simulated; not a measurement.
{"formula": "SrCaAuAs", "space_group": "F-43m", "property": "phonon spectrum", "method": {"name": "harmonic phonons by finite displacements in r²SCAN+rVV10", "program": "The DFT code for the forces and phonopy 4.13 for the interpolation, with our own scripts for the force constants and sums", "known_error": "In our tests of r²SCAN on insulators without moments, the highest optical frequency at Γ, without any longitudinal shift, was typically 1.3% from the measured one (91 crystals) and the entropy at 298 K 1.2% (62), with nine in ten within about 6 and 4%, but one soft polar mode was 30% too low."}, "notes": ["The force constants are from frozen waves at 6 distinct wavevectors, on a superlattice that is at least 14 Å across.", "The LO–TO splitting is from Born charges and ε∞ found by perturbation theory with r²SCAN.", "The optical frequencies at Γ are without the shift of the longitudinal modes.", "The sums over the modes are given whether or not the crystal survives to each temperature, and leave out anharmonicity and thermal expansion.", "An instability between the calculated wavevectors could be missed, as could a weak one to a uniform strain.", "The Debye temperature is that of a Debye spectrum with the same mean frequency, and can lie far from the usual one, which rests on the sound waves.", "The dispersion's lines are in the reciprocal axes of the conventional cell, and run from Γ up to the wave that doubles the primitive cell. A point with * is interpolated, which is least sure for the lowest branches, and can make a real mode imaginary. At ζ = 0 the longitudinal modes have their shift for that direction.", "The values leave out spin–orbit coupling."], "caution": "The crystal's structure or ground state is in some doubt; see the notes after the results.", "structure": {"cell": {"a": 7.382}, "sites": [["Sr", "4a", 0, 0, 0], ["Ca", "4b", 0.5, 0.5, 0.5], ["Au", "4c", 0.25, 0.25, 0.25], ["As", "4d", 0.75, 0.75, 0.75]], "relaxed_in": "r²SCAN+rVV10", "starting_structure": "a calculated one from the Alexandria database"}, "values": {"has_imaginary_modes": false, "highest_frequency_cm-1": 209, "optical_frequencies_at_gamma_cm-1": [69, 69, 69, 132, 132, 132, 163, 163, 163], "highest_longitudinal_frequency_at_gamma_cm-1": 183, "frequencies_at_zone_boundary_cm-1": {"L": [39, 39, 50, 96, 96, 122, 131, 131, 138, 154, 156, 156], "X": [42, 42, 52, 77, 77, 83, 103, 103, 118, 169, 169, 209]}, "dispersion_cm-1": {"(ζ, 0, 0)": {"ζ = 0": [0, 0, 0, 69, 69, 70, 132, 132, 157, 163, 163, 183], "ζ = 1/4*": [19, 19, 38, 70, 70, 80, 128, 128, 150, 164, 164, 187], "ζ = 1/2": [33, 33, 49, 72, 72, 104, 118, 118, 130, 167, 167, 197], "ζ = 3/4*": [40, 40, 51, 75, 75, 97, 108, 108, 119, 168, 168, 206], "ζ = 1": [42, 42, 52, 77, 77, 83, 103, 103, 118, 169, 169, 209]}, "(ζ, ζ, 0)": {"ζ = 0": [0, 0, 0, 69, 69, 70, 132, 132, 157, 163, 163, 183], "ζ = 1/4*": [26, 30, 44, 71, 78, 85, 124, 140, 150, 157, 163, 183], "ζ = 1/2": [39, 39, 49, 76, 94, 100, 126, 134, 140, 155, 164, 167], "ζ = 3/4*": [41, 44, 51, 79, 88, 89, 113, 114, 130, 161, 163, 191], "ζ = 1": [42, 42, 52, 77, 77, 83, 103, 103, 118, 169, 169, 209]}, "(ζ, ζ, ζ)": {"ζ = 0": [0, 0, 0, 69, 69, 70, 132, 132, 157, 163, 163, 183], "ζ = 1/8*": [20, 20, 33, 72, 72, 73, 134, 134, 152, 162, 162, 183], "ζ = 1/4*": [33, 33, 46, 80, 80, 90, 135, 135, 145, 159, 159, 177], "ζ = 3/8*": [38, 38, 49, 91, 91, 111, 133, 133, 141, 157, 157, 163], "ζ = 1/2": [39, 39, 50, 96, 96, 122, 131, 131, 138, 154, 156, 156]}}, "density_of_states": {"bin_width_cm-1": 20, "percent_of_modes": [0, 9, 16, 7, 14, 11, 15, 10, 13, 4, 1]}, "mean_frequency_cm-1": 106, "mean_frequency_by_element_cm-1": {"Sr": 116, "Ca": 146, "Au": 48, "As": 114}, "debye_temperature_of_the_mean_frequency_K": 203, "widest_gap_cm-1": 17, "branch_groups": [{"branches": 3, "range_cm-1": [0, 52], "kinetic_energy_percent": {"Au": 89}}, {"branches": 9, "range_cm-1": [69, 209], "kinetic_energy_percent": {"Ca": 33, "As": 33, "Sr": 31}}], "zero_point_energy_meV_per_atom": 19.7, "vibrational_free_energy_meV_per_atom": {"50 K": 18, "100 K": 11, "200 K": -19, "298 K": -60, "600 K": -232, "1000 K": -519}, "vibrational_entropy_J_per_K_mol_atoms": {"50 K": 8.6, "100 K": 20.2, "200 K": 35.6, "298 K": 45.1, "600 K": 62.3, "1000 K": 75.0}, "isochoric_heat_capacity_J_per_K_mol_atoms": {"50 K": 12.8, "100 K": 20.2, "200 K": 23.6, "298 K": 24.3, "600 K": 24.8, "1000 K": 24.9}, "isochoric_specific_heat_at_298_K_J_per_g_K": 0.243, "mean_on_site_force_constant_N_per_m": {"Sr": 78, "Ca": 53, "Au": 31, "As": 62}, "rms_displacement_along_one_axis_at_298_K_Å": {"Sr": 0.107, "Ca": 0.113, "Au": 0.142, "As": 0.105}, "rms_displacement_along_one_axis_at_0_K_Å": {"Sr": 0.044, "Ca": 0.056, "Au": 0.044, "As": 0.047}}, "ground_state": {"method": "r²SCAN+rVV10", "program": "dft", "energy_above_hull_meV_per_atom": 81, "magnetic_order": "none"}, "notes_on_the_results": {"notes": ["The zone's boundary is listed only where a wave doubles the cell. The softest mode there has 92% of its kinetic energy on Au, and moves the atoms mostly across the wavevector. Au moves furthest.", "The remaining notes are on the crystal's structure and ground state.", "At its size, the gap in r²SCAN+rVV10 is typically 20 to 40% too narrow, by our tests, and can be under half the real one."]}, "run_times": {"this_property": ["r²SCAN+rVV10 single point, 5 runs (4 atoms, 8×8×8 k-mesh): 6 to 27 s each on 4 vCPUs (AMD EPYC), summing to 1.7 min.", "r²SCAN+rVV10 single point, 14 runs: from 11 s (8 atoms, 256 k-points) to 36 s (16 atoms, 128 k-points) on 16 vCPUs (AMD EPYC), summing to 5.5 min.", "r²SCAN DFPT permittivity and Born charges with their ground state (4 atoms, 6×6×6 k-mesh, 10×10×10 k-mesh for the density and further k-points of its own for the field's response): 1.7 min on 4 vCPUs (AMD EPYC).", "phonopy, phonon spectrum and thermal properties from given force constants (4 atoms): 2 s on 4 vCPUs (AMD EPYC).", "phonopy, phonon density of states from given force constants (4 atoms): 2 s on 4 vCPUs (AMD EPYC).", "phonopy, phonon dispersion from given force constants (4 atoms): 2 s on 4 vCPUs (AMD EPYC).", "Together these used 1.7 vCPU-hours."]}}